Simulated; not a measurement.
{"formula": "ZrTi7N8", "space_group": "Fm-3m", "property": "dilute substitutional solute", "of": {"solute": "B", "on_the_site_of": "N"}, "method": {"name": "r²SCAN supercell, relaxed in a fixed cell and corrected for its strain", "program": "dft", "known_error": "In pure non-magnetic metals, plain r²SCAN missed 22 measured heats of solution by 0.13 eV on average and up to 0.5, 32 changes of volume by 0.6 Å³ and up to 3.8, with transition metals' the worst, and 18 bindings with a vacancy by 0.07 eV and up to 0.2, and all three heats at saturation were 0.3 to 0.7 eV too high; no compound was checked."}, "notes": ["One atom of B took the place of one of N in a supercell of 96 atoms that repeats every 10.5 Å, and the atoms were relaxed in the fixed cell. Each of two unlike sites was calculated.", "No site between the atoms was calculated. Each relaxation kept its starting symmetry, so a lower form with less would have been missed. Zero-point motion and the entropy of vibrations are left out.", "An element's sites are numbered in the order in which the structure lists them."], "values": {"replaces": "N", "site": ["N", "8c", 0.25, 0.25, 0.25], "heat_of_solution_from_its_element_eV": -0.58, "chemical_potential_of_the_replaced_atom_for_that_heat_from_its_element_eV": -2.92, "heat_of_solution_at_saturation_eV": 0.61, "change_of_volume_Å3_per_solute_atom": 3.1}, "structure": {"cell": {"a": 8.569}, "sites": [["Zr", "4a", 0, 0, 0], ["Ti", "4b", 0.5, 0.5, 0.5], ["Ti", "24d", 0, 0.25, 0.25], ["N", "8c", 0.25, 0.25, 0.25], ["N", "24e", 0.2561, 0, 0]], "relaxed_in": "r²SCAN", "starting_structure": "an ordered model of a disordered alloy, made by putting other elements into a structure from the Materials Project or the Crystallography Open Database and relaxing it with the learned potential PET-OMat"}, "ground_state": {"method": "r²SCAN", "program": "dft", "energy_above_hull_meV_per_atom": 33, "magnetic_order": "none"}, "notes_on_the_results": {"notes": ["Its heat of solution on N1 is −0.58 eV, counted from α-rhombohedral B (space group R-3m), so dissolving it gives off heat. That is for the growth of the host that favours the solute most, with a chemical potential, counted from the element at 0 K, of −2.92 eV for N, in equilibrium with solid ZrN from our own calculations and solid Ti₆N₅ from Alexandria. It would be −0.25 eV on N2. At saturation the heat on N1 is 0.61 eV, with chemical potentials, counted from the elements at 0 K, of −1.19 eV for B and −2.92 eV for N, in equilibrium with solid ZrN from our own calculations, solid TiB₂ from the Materials Project and solid Ti₆N₅ from Alexandria. That heat depends on how stable solid ZrN and solid Ti₆N₅ really are, for which only a predicted structure was used. The higher that is, the less dissolves there. The other elements' sites weren't calculated, and may be cheaper. The host lies 33 meV per atom above its competing phases, which set the chemical potentials. Its own atoms' are on average that much higher, and one element's may be several times that, which would shift the heats.", "Relaxing moves the nearest atoms: 6 Ti by under 0.01 Å on average. By the cell's stress and the host's bulk modulus, each atom of B would swell the crystal by 3.1 Å³, or 32% of a mean atom's volume. No moment was put on the solute."]}, "run_times": {"this_property": ["Choice of a supercell: 2 s on 16 vCPUs (AMD EPYC).", "r²SCAN single point, 3 runs (16 atoms, 1,080 k-points): 44 s to 2.0 min each on 4 vCPUs (Intel Xeon), summing to 3.6 min.", "r²SCAN single point, 4 runs (96 atoms): from 2.0 min (3×3×3 k-mesh, spin-polarised) to 7.3 min (180 k-points) on 16 vCPUs (AMD EPYC), summing to 17 min.", "r²SCAN relaxation in a fixed cell, 4 runs (96 atoms, 3×3×3 k-mesh): from 85 s (4 steps) to 1.9 min (5 steps) on 16 vCPUs (AMD EPYC), summing to 6.8 min.", "Together these used 6.6 vCPU-hours.", "Its runs, timed or not, include those on the perfect crystal, but not any shared ones behind its elements' energies and its competing phases."]}}